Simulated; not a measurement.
{"formula": "BaZn2Ga", "space_group": "R-3m", "property": "orbital make-up of the electronic states", "method": {"name": "r²SCAN, with Löwdin's projections of the states", "program": "our DFT code", "known_error": "In our tests on 61 crystals, our DFT code and VASP agreed within 0.05 eV on a centre and 1 point on a share nine times in ten, but another choice of orbitals often changes a share by 10 to 60% of itself, and typically moves a centre by 0.1 eV, or by 0.3 for an early metal's d and 0.7 for a metal's p."}, "notes": ["Our DFT code projects the states on free atoms' orbitals, made orthogonal by Löwdin's method, and our own script averages over energy, so counts and shares are approximate.", "A shell's centre is the mean energy of the middle 80% of its filled states, over all its element's atoms, and its marks are the means around their 10% and 90% points. Its count includes its share of the bonds, so a formally empty shell has one too.", "In our tests against measurement (in arXiv:1505.05245 and arXiv:2007.11150), r²SCAN put the d states of Zn and Cd 1.6 to 3.2 eV too high.", "Energies are from the Fermi level, and states are counted down to −17 eV. A shell may have gaps between its marks, so its centre is a mean and needn't be a level. Weight in a distant band can pull a mark far out, and the centre too.", "Densities of states are of both spins, and are converged to about 5%, except beside narrow peaks and in dips. Those at the Fermi level are averaged over about 0.1 eV, so beside a steep edge they take in its tail.", "The rest of the states lies in shells that aren't named, such as most elements' outer s, or in no orbital, as between the atoms. Most metals' empty p shells aren't projected on, so their neighbours' counts and shares take in part of that weight.", "The empty d shell of Ba is projected on for the shares, and not for the counts.", "The d shell of Ba is wide enough to take in part of the neighbours' states, so its weight at the Fermi level can be too high.", "These states are calculated without spin–orbit coupling, which would split Ba 5p."], "values": {"filled_shells": {"Ba 5p": {"electrons_per_atom": 6.0, "centre_eV": -14.08, "lower_mark_eV": -14.3, "upper_mark_eV": -13.9}, "Zn 3d": {"electrons_per_atom": 10.0, "centre_eV": -7.68, "lower_mark_eV": -8.0, "upper_mark_eV": -7.4}, "Ga 4s": {"electrons_per_atom": 1.6, "centre_eV": -6.68, "lower_mark_eV": -9.1, "upper_mark_eV": -2.4}, "Ga 4p": {"electrons_per_atom": 3.6, "centre_eV": -2.61, "lower_mark_eV": -6.7, "upper_mark_eV": -0.5}}, "states_at_the_fermi_level_per_eV_per_atom": 0.66, "mean_states_per_eV_per_atom_in_ranges_from_the_fermi_level": {"−1.5 to 0 eV": 0.45, "−0.3 to 0 eV": 0.54, "0 to 0.3 eV": 0.68, "0 to 1.5 eV": 0.48}, "shares_at_the_fermi_level_percent": {"Ba 5d": 55, "Ga 4p": 19, "Ga 4s": 2, "Zn 3d": 1, "the rest": 23}, "states_at_the_fermi_level_per_eV_per_atom_of_its_element": {"Ba 5d": 1.46, "Zn 3d": 0.011, "Ga 4s": 0.047, "Ga 4p": 0.5}}, "structure": {"cell": {"a": 4.376, "c": 17.793}, "sites": [["Ba", "3a", 0, 0, 0], ["Zn", "6c", 0, 0, 0.1989], ["Ga", "3b", 0, 0, 0.5]], "relaxed_in": "r²SCAN", "starting_structure": "a calculated one from the Alexandria database"}, "ground_state": {"method": "r²SCAN", "program": "our DFT code", "energy_above_hull_meV_per_atom": 101, "magnetic_order": "none"}, "notes_on_the_results": {"notes": ["Within 1.5 eV of the Fermi level the density of states, per eV and atom and averaged over about 0.1 eV, is highest (0.68) at +0.10 eV. It stays above half of that from −0.68 to +1.13 eV. Within 1.5 eV of the Fermi level it is lowest (0.28) at +1.35 eV."]}, "run_times": {"this_property": ["Our DFT code, r²SCAN single point with density of states, 2 runs (4 atoms, 10×10×10 k-mesh, 18×18×18 k-mesh for the density of states): 12 to 15 s each on 16 vCPUs (Intel Xeon).", "Of these, the runs added for the analysis of the shells (methods run: r²SCAN) used 3.2 vCPU-minutes.", "Of these, the runs added for the analysis of the Fermi level (methods run: r²SCAN) used 4.0 vCPU-minutes.", "A calculation may also rest on runs that weren't added for it."]}}